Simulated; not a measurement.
{"formula": "Zr2Pt2AlSb", "space_group": "I-42d", "property": "relaxed structure and formation energy", "method": {"name": "r²SCAN", "program": "dft", "known_error": "On alloys and other crystals with few anions or none in our tests, it missed measured formation enthalpies by 0.05 eV per atom and volumes by 1.5% on average. Its competing phases and elements may have used one too. Put on one zero, their energies agreed within 0.13 meV per atom in nine of ten, but about one magnetic run in fifty ended in another state."}, "notes": ["A learned potential took the relaxation's first steps, and DFT finished it. No distortion of lower symmetry was looked for, except any that an order of spins or orbitals brings, so the crystal may be unstable against one.", "The values with spin–orbit coupling rest on a further run, with no atom moved. All the others leave it out.", "The hull is built from a list of measured and predicted phases of these elements, in the same method. Most of those were relaxed by a learned potential and then loosely by DFT, which in a few left the potential's cell as it was.", "In our tests the cohesive energies of 22 transition metals missed by 0.4 eV per atom on average, and a compound carries its elements' errors in proportion.", "Our list of phases has no other structure of this formula, so none was compared.", "In an intermetallic compound, boride, carbide or silicide of a transition metal, the gap in r²SCAN can be too wide as well as too narrow.", "With spin–orbit coupling a gap in r²SCAN is usually too narrow, so it needn't be nearer the real one than the gap without."], "structure": {"cell": {"a": 6.3, "c": 12.602}, "sites": [["Zr", "8c", 0, 0, 0.2459], ["Pt", "8d", 0.2382, 0.25, 0.125], ["Al", "4a", 0, 0, 0], ["Sb", "4b", 0, 0, 0.5]], "relaxed_in": "r²SCAN", "before_relaxation": {"source": "a calculated one from the Open Quantum Materials Database", "space_group": "I-42d", "cell": {"a": 6.326, "c": 12.658}, "sites": [["Zr", "8c", 0, 0, 0.2465], ["Pt", "8d", 0.2384, 0.25, 0.125], ["Al", "4a", 0, 0, 0], ["Sb", "4b", 0, 0, 0.5]]}}, "values": {"formation_energy_eV_per_atom": -1.17, "energy_above_hull_meV_per_atom": 0, "cohesive_energy_eV_per_atom": 5.98, "band_gap_eV": 1.23, "gap_is_direct": true, "least_direct_gap_eV": 1.23, "density_g_per_cm3": 9.58, "volume_Å3_per_atom": 20.84, "magnetic_order": "none", "formation_energy_with_spin_orbit_eV_per_atom": -1.165, "band_gap_with_spin_orbit_eV": 1.11, "least_direct_gap_with_spin_orbit_eV": 1.11, "dimensions_of_bonding": 3, "is_polar": false, "nearest_neighbours_Å": {"Zr–Pt": 2.66, "Pt–Al": 2.69, "Pt–Sb": 2.77}, "neighbours": {"Zr": "4 Pt (2 at 2.66 and 2 at 2.80 Å), 3 Al (1 at 3.10 and 2 at 3.15 Å) and 3 Sb (2 at 3.15 and 1 at 3.20 Å)", "Pt": "4 Zr (2 at 2.66 and 2 at 2.80 Å), 2 Al at 2.69 Å and 2 Sb at 2.77 Å", "Al": "4 Pt at 2.69 Å and 6 Zr (2 at 3.10 and 4 at 3.15 Å)", "Sb": "4 Pt at 2.77 Å and 6 Zr (4 at 3.15 and 2 at 3.20 Å)"}, "lowest_mixture_of_other_formulas": [{"formula": "Pt2ZrAl", "space_group": "P6_3/mmc", "share_of_atoms": 0.667, "formation_energy_eV_per_atom": -1.237, "structure_is_from": "our own calculations"}, {"formula": "ZrSb", "space_group": "Cmcm", "share_of_atoms": 0.333, "formation_energy_eV_per_atom": -0.814, "structure_is_from": "the Materials Project"}], "energy_above_that_mixture_meV_per_atom": -74}, "notes_on_the_results": {"notes": ["The formation energy is relative to ω-Zr (lower in r²SCAN than its usual form), fcc Pt, fcc Al and rhombohedral Sb.", "The relaxed crystal is itself among the listed phases, one from OQMD.", "No moments survive from a start with parallel spins.", "The band gap is direct, at Γ."]}, "run_times": {"relaxation_and_ground_state": ["The learned potential PET-MAD, first guess at the structure, which DFT may not use (12 atoms): 9 s on 4 vCPUs (Intel Xeon).", "r²SCAN single point, 3 runs (12 atoms): from 9 s (32 k-points) to 19 s (36 k-points, spin-polarised) on 4 vCPUs (AMD EPYC), summing to 43 s.", "r²SCAN relaxation (12 atoms, 36 k-points, 5 steps): 19 s on 4 vCPUs (AMD EPYC).", "r²SCAN single point with band energies, 2 runs (12 atoms, 36 k-points): 12 s (bands at 6 k-points) and 24 s (bands at 39 k-points) on 4 vCPUs (AMD EPYC).", "r²SCAN+SOC single point with band energies, 2 runs (12 atoms, 32 k-points): 14 s (with a search for the band edges over many further k-points) and 17 s (bands at 7 k-points) on 16 vCPUs (AMD EPYC).", "Together these used 15 vCPU-minutes."]}}